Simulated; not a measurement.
{"formula": "MnGaB", "space_group": "Cmmm", "property": "magnetocrystalline anisotropy and orbital moments", "method": {"name": "r²SCAN with spin–orbit coupling, in the projected form, by second variation, summed by tetrahedra", "program": "dft", "known_error": "On 20 ferromagnetic metals in our tests, given their measured structures and orders, it had the measured easy direction for 16 and the anisotropy constant within a factor of two for 10, but another order can reverse its sign. r²SCAN has no unique form for spins that can tilt. On 60 random magnets with small cells, in the DFT code but with smearing, older PAW data and coarser k-meshes, the spin–orbit part in its multicollinear form, which we trust less, differed from the projected form's by a median of 21%, and had the other sign for 6. In the projected form, second variation came within 10% of self-consistent runs for 56 of the 58 of those that had both."}, "notes": ["The anisotropy is for 0 K, and includes the dipolar energy. We haven't tested the orbital moments against measurements.", "The remaining notes are on the crystal's structure and ground state.", "r²SCAN can give a metal moments that are too large, or that the real one lacks, and can choose the wrong order."], "caution": "The crystal's structure or ground state is in some doubt; see the notes after the results.", "values": {"anisotropy_constant_MJ_per_m3": 0.37, "anisotropy_energy_meV_per_magnetic_atom": 0.082, "easy_axis": "b", "hard_axis": "c", "direction_is_clear_of_the_k_point_error": true, "orbital_moments_μB": {"spins along b": {"Mn": 0.02, "Ga": -0.002, "B": -0.002}, "spins along a": {"Mn": 0.014, "Ga": 0.0, "B": -0.002}}}, "structure": {"cell": {"a": 2.922, "b": 16.397, "c": 2.922}, "sites": [["Mn", "4i", 0, 0.1788, 0], ["Ga", "4j", 0, 0.4239, 0.5], ["B", "4j", 0, 0.2781, 0.5]], "relaxed_in": "r²SCAN", "starting_structure": "a calculated one from the Alexandria database"}, "ground_state": {"method": "r²SCAN", "program": "dft", "energy_above_hull_meV_per_atom": 86, "magnetic_order": "antiferromagnetic"}, "notes_on_the_results": {"notes": ["In the calculated order, spins are parallel out to 5.84 Å, and opposed in all of the Mn–Mn pairs at 5.86 Å and in none at 6.46 Å. The real crystal's pattern can be another.", "Spin–orbit coupling is added to the collinear state by second variation. In r²SCAN the spin moments within atomic spheres are Mn ±2.47, B ±0.08 μB.", "The easiest direction is b. Spins along a cost 0.082 meV per magnetic atom more, and along c, the hardest, 0.268. The barrier between the first two is K = 0.374 MJ/m³, to within about 0.019 from the k-points and how they are summed.", "In meV per magnetic atom, the energy along a less that along b is made of +0.166 from spin–orbit coupling in second variation with smearing, +0.004 from removing the smearing and −0.088 from the dipolar fields between the atoms (without a sample's shape). Half the change in each element's spin–orbit energy is Mn +0.152, Ga +0.012, B +0.000. That splits what two elements cause together equally between them, and would add up to the first part if second order were exact.", "Orbital moments are means over a site's atoms, projected on orthogonalised (Löwdin) atomic orbitals, in second variation, and positive where parallel to the atom's spin.", "The dipolar part is summed over the spin density of the run without spin–orbit coupling. It leaves out each atom's field on itself, taking an atom to be all the points that lie nearest to it. With touching spheres as the atoms, it would be −0.085 meV per magnetic atom, in place of −0.088.", "In its projected form, r²SCAN sees the spin density only along the direction that is being tested, so a tilt of the spins away from that direction has no exchange field.", "The finest k-mesh has 2,912 points. The directions' energies are summed on it by tetrahedra, which have no smearing but converge more slowly with the k-mesh. The density, the spin and orbital moments and the elements' shares have a Gaussian smearing of 0.1 eV. The PAW data and the cutoff, of 528 eV, are the defaults of the DFT code.", "The remaining notes are on the crystal's structure and ground state.", "Against the structure on which the magnetic orders were first compared, the lowest one's relaxation strains the crystal by up to 2.1%."]}, "run_times": {"this_property": ["r²SCAN single point (12 atoms, 364 k-points, spin-polarised): 32 s on 4 vCPUs (Intel Xeon).", "NumPy and SciPy, dipolar sum over the spin density: 7 s on 4 vCPUs (Intel Xeon).", "r²SCAN single point with force-theorem magnetic anisotropy, continued from the converged state (12 atoms, 364 k-points, 2,912-point k-mesh for the non-self-consistent bands, spin-polarised): 6.4 min on 4 vCPUs (Intel Xeon).", "Together these used 28 vCPU-minutes."]}}